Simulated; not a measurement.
{"formula": "Y3Fe5O12", "space_group": "Ia-3d", "property": "the electronic and static permittivities, Born charges and optical vibrations at Γ", "method": {"name": "the dielectric response, starting from the crystal as relaxed in r²SCANh", "program": "our DFT code", "run_in": "PBEsol+U", "as_run": ["Perturbation theory here doesn't take r²SCANh with spin, so the crystal was relaxed again in PBEsol+U, with a U of 3.5 eV on Fe. Its cell is then 0.3% smaller, and its gap on the k-mesh is 1.60 eV."], "in_general": "Perturbation theory gives the electronic permittivity and Born charges, without dispersion corrections. Where it can't take the ground state's functional, the crystal is relaxed in another. Harmonic vibrations give the ions' part. Against measurements, r²SCAN's electronic permittivity was typically 5% off (HSE06's 2%), at worst 31% high or 66% low, and the top frequency 3%. Across 120 crystals, r²SCAN's static permittivity was typically 4% off below 20, and 21% above. Our DFT code gives the electrons' response and force constants. A repeat uses VASP. Our own scripts take slopes where VASP gives only forces or Berry phases, impose symmetry and sum rules, find the modes, and apply Gonze and Lee's formulas.", "caveats": ["In our tests on other crystals, without a U, PBEsol's electronic permittivity was typically 10% above measurement, and more at narrow gaps."]}, "notes": ["Our DFT code calculated the response to a field and the vibrations at Γ by perturbation theory in PBEsol+U, for the relaxed crystal, in its magnetic order."], "structure": {"cell": {"a": 12.345}, "sites": [["Y", "24c", 0.125, 0, 0.25], ["Fe", "16a", 0, 0, 0], ["Fe", "24d", 0.375, 0, 0.25], ["O", "96h", 0.0271, 0.0566, 0.6506]], "relaxed_in": "r²SCANh", "starting_structure": "a measured one from the Crystallography Open Database"}, "values": {"electronic_permittivity": 5.89, "static_permittivity": 18.2, "refractive_index": 2.426, "birefringence": 0, "lowest_optical_vibration_at_Γ_in_cm⁻¹": 95, "highest_vibration_at_Γ_without_the_longitudinal_shift_in_cm⁻¹": 706, "highest_vibration_at_Γ_with_the_longitudinal_shift_in_cm⁻¹": 706}, "notes_on_the_results": {"notes": ["Perturbation theory here doesn't take r²SCANh with spin, so the crystal was relaxed again in PBEsol+U, with a U of 3.5 eV on Fe. Its cell is then 0.3% smaller, and its gap on the k-mesh is 1.60 eV. In our tests on other crystals, without a U, PBEsol's electronic permittivity was typically 10% above measurement, and more at narrow gaps.", "Electronic permittivity ε∞, with the ions held: 5.89. Well below the gap and above the vibrations, the mean gives a refractive index of 2.426.", "Born charges in e, as means over directions: Y +3.93, Fe1 +4.13, Fe2 +2.83 (principal values +2.47, +2.47 and +3.54), O −2.38 (principal values −3.18, −2.05 and −1.90).", "Static permittivity, with the ions free and the cell held: 18.2. Of the 12.3 that the ions add to the mean, 3.07 comes from the vibration at 295 cm⁻¹ (kinetic energy 52% O, 30% Fe and 18% Y), 1.82 from that at 314 cm⁻¹ (74% O and 25% Fe) and 1.16 from that at 219 cm⁻¹ (36% Fe, 35% O and 28% Y). The lowest vibration that adds 0.1 or more is at 101 cm⁻¹ (70% Fe and 23% O), and adds 0.64. The polar vibrations' mean frequency, weighted by what each adds and taken over inverse squares, is 224 cm⁻¹.", "Optical vibrations at Γ, without the longitudinal shift, run from 95 to 706 cm⁻¹, and number 237. The lowest one's kinetic energy is 65% Y, 20% Fe and 14% O, and the highest one's 85% O and 14% Fe. With the field that a long polar wave brings, the polar vibrations reach 680 cm⁻¹ at most, so the highest frequency is still the 706 of one that isn't polar."]}, "run_times": {"this_calculation": ["Our DFT code, PBEsol+U single point, 2 runs (80 atoms, spin-polarised): 87 s (3×3×3 k-mesh) and 87 s (4×4×4 k-mesh) on 16 vCPUs (AMD EPYC).", "Our DFT code, PBEsol+U relaxation (80 atoms, 3×3×3 k-mesh, spin-polarised, 5 steps): 5.0 min on 16 vCPUs (Intel Xeon).", "Our DFT code, PBEsol+U single point with band energies, 3 runs (80 atoms, 4×4×4 k-mesh, spin-polarised): from 1.8 min (bands at 8 k-points) to 3.5 min (bands at 2 k-points) on 16 vCPUs, summing to 8.2 min.", "Our DFT code, PBEsol+U DFPT Γ-point phonons, permittivity and Born charges with their ground state (80 atoms, 3×3×3 k-mesh, 4×4×4 k-mesh for the field's response in a reduced basis, spin-polarised): 95 min on 32 vCPUs (Intel Xeon).", "Together these used 55 vCPU-hours."]}}